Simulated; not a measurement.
{"material": "amorphous SiO₂/largely crystalline HfO₂ with an oxide layer of 75% Ge and 25% Ca", "family": "dipole layers between amorphous silica and largely crystalline hafnia", "design": {"dopant": "Ge", "codopant": "Ca", "share": 25}, "added_cations_1e14_per_cm2": {"Ca": 1.81, "Ge": 5.44}, "method": "Learned potentials made this structure. NEP89 quenched the two films, and PET-MAD relaxed them, and then, with every mass set to 25 u, melted the middle of the stack at 5000 K, held it at 3200 K for 4.5 ps, cooled it to 1400 K in 9 ps and then to 100 K, and relaxed it. r²SCAN at 500 eV (PAW, Γ point, dipole correction) then relaxed it for up to 12 steps, towards 0.12 eV/Å. Atoms tagged 0 stayed where the potentials put them, and those tagged 2 moved as one body. The undoped stacks' and crystalline oxides' values were calculated beforehand in the DFT code, with the same PAW files. A threshold shift is the vacuum step of a blank, which is the same stack with a layer of HfO₂, less this stack's.", "check_against_measurements": "This method missed its check: for six elements, differences between mean shifts were 0.32 V off, where 0.25 was allowed and predicting no change gives 0.44. That supports a large change's direction, and not its size. The other quantities are unchecked. No measured shift was compared for Ca. No measured shift was compared for Ge.", "limits": "There is no silicon channel, gate metal or fixed charge, and the layer was put at the interface by hand. The potentials have no explicit long-range electrostatics. PET-MAD's energies favour large dipoles more than r²SCAN's do, so it probably exaggerates differences between layers. The slab's free faces can set its gap. The melt's height is fixed by an assumed volume for each oxide, which the added thickness mostly repeats.", "note": "This is one small glass. Its step scatters from glass to glass by 0.6 to 1.2 V, depending on the layer, so only the mean of many is a prediction. A state's shares are as the DFT code divides it among the atoms, and another division would give other shares.", "zero_of_the_shifts": "The blank only adds HfO₂ to HfO₂, which should shift nothing, yet its vacuum step lies 0.26 ± 0.05 V from that of the stack with no layer, for an unknown cause. So the zero of these shifts is unsure by about that much, and those from the blank were mostly more negative than the measured ones. This layer's mean shift is negative from the blank and positive from the stack with no layer, so the calculation doesn't show which way it moves a threshold.", "threshold_shift_of_all_cells_V": {"mean": -0.26, "standard_error": 0.087, "cells": 128, "mean_from_the_stack_with_no_layer": 0.005}, "r2SCAN": {"vacuum_step_hafnia_less_silica_eV": -2.268, "slab_gap_eV": 2.997, "highest_filled_state_shares": {"Si": 0.04, "O": 0.95, "Hf": 0.0, "Ge": 0.01, "Ca": 0.0}, "lowest_empty_state_shares": {"Si": 0.01, "O": 0.55, "Hf": 0.2, "Ge": 0.23, "Ca": 0.01}, "threshold_shift_V": 0.85, "largest_force_left_eV_per_angstrom": 0.111, "dopants": {"Ca": {"effective_coordination_number": 5.46, "oxygen_bond_angstrom": 2.407, "share_of_its_oxygens_on_Si": 0.42, "share_of_its_oxygens_on_Hf": 0.67}, "Ge": {"effective_coordination_number": 4.1, "oxygen_bond_angstrom": 1.764, "share_of_its_oxygens_on_Si": 0.37, "share_of_its_oxygens_on_Hf": 0.42}}, "Si_O_Si_bridges": 44, "oxygens_on_one_Si": 9, "O_O_bonds": 0}, "structure_from_the_learned_potentials": {"cell_angstrom": [10.5, 10.5, 29.0], "elements": "Si O O Si Si Si Si O O Si Si O Si O O O O O O Si O O Si O O O O Si O Si O Si O O O O O O Si O O O Si O Si O Si Si O Si O Si Si O O Si O O O O O O O Si O Si O O O O O O O O O Hf Hf Hf O O O Hf O Hf O Hf O Hf Hf Hf O O O Hf O O Hf Hf O O Hf Hf O O O Hf O O Hf O O Hf O O O O O Hf Hf O O Hf O O Hf O O Hf Hf O O O O O O O O O O O Hf O O O O O O O O O O O O Ge O Ca Ge Ge O Ge Ge Ca O O Ge O", "tags": "0001100000110101011101100110010111110111010011111000110111100100101010101212122222122221221121121121212111221112112121221122122221112112112111221111111111111111111111", "positions_angstrom": [[0.76, 0.581, 5.98], [4.452, 4.374, 8.146], [8.65, 3.185, 6.869], [0.723, 6.823, 12.149], [9.576, 4.916, 10.614], [4.683, 7.5, 6.679], [5.706, 1.906, 6.072], [0.191, 9.733, 6.686], [2.17, 0.05, 5.327], [8.631, 1.666, 6.28], [6.911, 6.532, 10.779], [1.941, 10.142, 10.762], [9.533, 9.768, 7.829], [9.37, 5.574, 15.764], [4.379, 6.017, 6.066], [0.406, 5.754, 10.935], [1.183, 1.844, 6.905], [1.017, 2.012, 10.861], [9.605, 3.641, 11.61], [7.18, 1.35, 11.864], [5.341, 3.475, 5.808], [5.447, 10.068, 9.555], [5.408, 3.808, 11.419], [3.704, 10.429, 7.582], [3.813, 7.754, 8.035], [4.391, 9.401, 12.447], [8.363, 5.879, 11.092], [9.352, 4.511, 7.473], [2.787, 3.875, 6.169], [0.081, 5.792, 14.679], [4.206, 8.718, 5.689], [6.161, 3.032, 14.18], [10.242, 9.784, 9.303], [7.098, 4.258, 14.708], [7.023, 1.892, 13.428], [6.485, 10.448, 11.699], [7.197, 1.58, 5.529], [4.244, 8.047, 10.513], [3.292, 4.311, 9.288], [5.88, 5.317, 11.154], [8.646, 0.603, 7.522], [3.887, 3.743, 10.748], [1.56, 3.396, 7.116], [2.054, 3.38, 8.662], [3.225, 7.426, 9.475], [0.326, 8.293, 11.543], [0.87, 9.058, 10.228], [2.444, 1.16, 10.816], [1.713, 8.01, 9.365], [7.62, 7.162, 7.828], [9.89, 1.242, 5.286], [4.726, 0.668, 8.612], [5.416, 9.201, 11.083], [2.157, 6.412, 12.703], [8.622, 8.436, 7.825], [10.131, 2.127, 11.773], [6.935, 6.712, 9.185], [3.598, 1.39, 9.674], [4.958, 6.878, 18.189], [9.582, 4.357, 9.069], [0.354, 4.46, 6.837], [10.35, 8.885, 16.184], [4.675, 0.869, 5.352], [4.265, 4.461, 6.521], [8.777, 1.262, 11.466], [3.661, 10.243, 5.957], [2.937, 5.826, 9.64], [8.454, 5.859, 7.244], [6.552, 7.972, 11.393], [5.608, 1.663, 7.689], [6.416, 2.603, 11.027], [6.298, 7.531, 6.941], [2.406, 5.212, 19.867], [6.613, 1.651, 23.711], [7.522, 10.099, 17.967], [5.175, 1.65, 22.186], [3.581, 2.962, 16.342], [10.431, 5.145, 22.181], [6.288, 10.399, 21.899], [9.058, 5.144, 23.65], [3.762, 6.905, 21.706], [10.425, 1.65, 22.182], [9.351, 2.738, 15.573], [5.173, 8.651, 22.191], [3.76, 10.403, 21.703], [7.761, 10.398, 23.283], [9.02, 3.39, 21.698], [3.535, 7.004, 19.591], [7.763, 6.898, 23.284], [7.764, 3.395, 23.281], [2.432, 8.798, 19.339], [10.242, 6.769, 18.143], [3.802, 8.655, 23.663], [0.94, 5.146, 18.508], [7.626, 5.057, 19.837], [9.013, 6.9, 21.699], [3.623, 0.084, 19.487], [8.821, 10.43, 19.54], [1.361, 8.65, 23.71], [10.165, 5.147, 20.083], [2.511, 6.9, 23.288], [8.817, 3.348, 19.592], [6.296, 3.398, 21.89], [10.17, 1.722, 20.041], [0.038, 10.463, 18.33], [3.615, 3.368, 19.593], [1.047, 3.398, 21.89], [6.619, 5.146, 23.711], [1.003, 1.747, 18.295], [7.668, 8.618, 20.015], [5.375, 2.476, 15.498], [2.512, 3.398, 23.285], [10.29, 3.43, 18.142], [4.904, 8.744, 20.039], [1.04, 6.9, 21.897], [2.239, 3.62, 17.88], [1.038, 10.401, 21.897], [8.812, 6.882, 19.628], [2.508, 10.401, 23.287], [9.054, 8.65, 23.654], [7.436, 6.897, 18.066], [6.351, 8.559, 18.521], [3.804, 1.65, 23.66], [3.769, 3.396, 21.702], [6.193, 5.214, 18.44], [6.288, 6.901, 21.9], [1.367, 5.147, 23.711], [10.425, 8.65, 22.183], [5.18, 5.147, 22.187], [0.558, 4.322, 14.156], [7.608, 3.898, 17.47], [10.162, 8.569, 19.938], [9.01, 10.4, 21.697], [4.916, 5.109, 20.066], [4.887, 1.616, 19.958], [6.614, 8.649, 23.714], [2.193, 9.462, 16.721], [1.736, 9.815, 13.927], [1.361, 1.653, 23.712], [7.723, 1.724, 19.435], [0.74, 8.537, 18.078], [2.285, 1.652, 19.884], [3.807, 5.149, 23.656], [9.054, 1.645, 23.656], [4.839, 9.847, 17.65], [5.096, 3.664, 13.058], [2.293, 2.721, 14.869], [0.102, 1.747, 13.286], [1.304, 6.472, 15.512], [10.149, 6.669, 13.412], [4.031, 7.799, 15.666], [2.32, 6.716, 17.795], [4.127, 0.115, 14.94], [3.875, 9.472, 16.218], [3.159, 1.314, 17.628], [6.345, 1.588, 17.676], [2.948, 6.481, 16.094], [0.462, 2.587, 14.773], [4.925, 3.577, 18.009], [3.335, 10.392, 13.327], [8.39, 4.137, 15.885], [2.694, 4.329, 13.019], [0.696, 1.179, 16.036], [3.699, 4.969, 15.776], [0.942, 10.003, 15.474], [3.092, 1.356, 12.344]]}, "structure_after_r2SCAN": {"cell_angstrom": [10.5, 10.5, 29.0], "elements": "Si O O Si Si Si Si O O Si Si O Si O O O O O O Si O O Si O O O O Si O Si O Si O O O O O O Si O O O Si O Si O Si Si O Si O Si Si O O Si O O O O O O O Si O Si O O O O O O O O O Hf Hf Hf O O O Hf O Hf O Hf O Hf Hf Hf O O O Hf O O Hf Hf O O Hf Hf O O O Hf O O Hf O O Hf O O O O O Hf Hf O O Hf O O Hf O O Hf Hf O O O O O O O O O O O Hf O O O O O O O O O O O O Ge O Ca Ge Ge O Ge Ge Ca O O Ge O", "tags": "0001100000110101011101100110010111110111010011111000110111100100101010101212122222122221221121121121212111221112112121221122122221112112112111221111111111111111111111", "positions_angstrom": [[0.76, 0.581, 5.98], [4.452, 4.374, 8.146], [8.65, 3.185, 6.869], [0.725, 6.941, 12.142], [9.605, 4.942, 10.606], [4.683, 7.5, 6.679], [5.706, 1.906, 6.072], [0.191, 9.733, 6.686], [2.17, 0.05, 5.327], [8.631, 1.666, 6.28], [6.937, 6.531, 10.766], [1.991, 10.17, 10.696], [9.533, 9.768, 7.829], [9.385, 5.654, 15.656], [4.379, 6.017, 6.066], [0.437, 5.766, 11.009], [1.183, 1.844, 6.905], [0.985, 2.012, 10.692], [9.586, 3.639, 11.558], [7.221, 1.344, 11.738], [5.341, 3.475, 5.808], [5.426, 10.048, 9.537], [5.434, 3.786, 11.323], [3.704, 10.429, 7.582], [3.813, 7.754, 8.035], [4.42, 9.442, 12.363], [8.406, 5.92, 11.083], [9.352, 4.511, 7.473], [2.787, 3.875, 6.169], [0.1, 5.85, 14.589], [4.206, 8.718, 5.689], [6.268, 3.072, 14.022], [10.259, 9.822, 9.284], [7.189, 4.337, 14.481], [7.128, 1.928, 13.29], [6.529, 10.441, 11.635], [7.197, 1.58, 5.529], [4.271, 7.993, 10.507], [3.284, 4.319, 9.263], [5.924, 5.294, 11.113], [8.646, 0.603, 7.522], [3.897, 3.762, 10.71], [1.56, 3.396, 7.116], [2.054, 3.38, 8.662], [3.231, 7.416, 9.468], [0.308, 8.369, 11.49], [0.895, 9.101, 10.182], [2.429, 1.211, 10.695], [1.72, 8.011, 9.364], [7.62, 7.162, 7.828], [9.89, 1.242, 5.286], [4.726, 0.668, 8.612], [5.444, 9.184, 11.036], [2.168, 6.614, 12.743], [8.622, 8.436, 7.825], [10.135, 2.13, 11.634], [6.94, 6.702, 9.179], [3.614, 1.442, 9.604], [5.114, 7.118, 17.862], [9.582, 4.357, 9.069], [0.354, 4.46, 6.837], [10.497, 9.004, 15.98], [4.675, 0.869, 5.352], [4.265, 4.461, 6.521], [8.805, 1.248, 11.307], [3.661, 10.243, 5.957], [2.906, 5.821, 9.64], [8.454, 5.859, 7.244], [6.571, 7.963, 11.386], [5.608, 1.663, 7.689], [6.421, 2.577, 10.9], [6.298, 7.531, 6.941], [2.557, 5.468, 19.51], [6.785, 1.92, 23.41], [7.654, 10.374, 17.696], [5.347, 1.918, 21.884], [3.705, 3.159, 16.076], [10.602, 5.414, 21.88], [6.459, 10.667, 21.597], [9.23, 5.412, 23.348], [3.933, 7.174, 21.405], [10.597, 1.918, 21.881], [9.41, 2.797, 15.389], [5.344, 8.92, 21.89], [3.931, 10.672, 21.402], [7.932, 10.667, 22.982], [9.191, 3.658, 21.397], [3.717, 7.262, 19.29], [7.935, 7.166, 22.982], [7.936, 3.663, 22.98], [2.603, 9.063, 19.122], [10.392, 7.052, 17.888], [3.974, 8.924, 23.362], [1.083, 5.409, 18.118], [7.779, 5.315, 19.564], [9.185, 7.168, 21.398], [3.776, 0.342, 19.188], [8.954, 10.687, 19.258], [1.533, 8.919, 23.409], [10.341, 5.387, 19.757], [2.682, 7.168, 22.987], [8.971, 3.609, 19.29], [6.468, 3.666, 21.589], [10.341, 2.003, 19.741], [0.155, 10.709, 18.064], [3.727, 3.635, 19.302], [1.218, 3.666, 21.589], [6.791, 5.414, 23.41], [1.13, 1.994, 18.015], [7.835, 8.866, 19.709], [5.528, 2.568, 15.374], [2.684, 3.666, 22.983], [10.426, 3.676, 17.818], [5.097, 8.984, 19.74], [1.211, 7.168, 21.596], [2.371, 3.823, 17.594], [1.209, 10.669, 21.596], [8.966, 7.12, 19.338], [2.68, 10.669, 22.986], [9.226, 8.918, 23.352], [7.595, 7.124, 17.782], [6.524, 8.798, 18.208], [3.975, 1.919, 23.358], [3.94, 3.665, 21.401], [6.336, 5.458, 18.168], [6.46, 7.169, 21.598], [1.538, 5.416, 23.409], [10.596, 8.919, 21.882], [5.351, 5.416, 21.885], [0.483, 4.42, 13.903], [7.699, 4.031, 17.28], [10.324, 8.832, 19.694], [9.182, 10.669, 21.395], [5.077, 5.4, 19.779], [5.052, 1.866, 19.662], [6.786, 8.917, 23.412], [2.309, 9.743, 16.527], [1.788, 9.868, 13.729], [1.533, 1.922, 23.411], [7.884, 1.969, 19.227], [0.907, 8.799, 17.874], [2.437, 1.906, 19.596], [3.979, 5.417, 23.354], [9.225, 1.913, 23.355], [4.971, 10.034, 17.358], [5.137, 3.64, 12.956], [2.35, 2.975, 14.659], [0.154, 1.758, 13.136], [1.346, 6.231, 15.593], [10.185, 6.856, 13.428], [4.021, 8.03, 15.314], [2.504, 7.037, 17.53], [4.142, 0.355, 14.702], [3.966, 9.681, 15.959], [3.343, 1.544, 17.366], [6.432, 1.83, 17.512], [3.062, 6.657, 15.832], [0.517, 2.713, 14.551], [5.025, 3.858, 17.743], [3.353, 10.493, 13.131], [8.453, 4.195, 15.678], [2.783, 4.546, 12.881], [0.847, 1.349, 15.806], [3.88, 5.183, 15.491], [1.022, 10.167, 15.258], [3.088, 1.46, 12.198]]}, "run_times": ["melt and quench of 2 cells with the learned potential PET-MAD, 64 runs (166 atoms): 2,285 to 4,811 s each on 4 vCPUs (AMD EPYC, Intel Xeon).", "r²SCAN relaxation, 128 runs (166 atoms): 95 to 694 s each on 16 vCPUs (AMD EPYC, Intel Xeon).", "HSE06 single point, 4 runs (166 atoms): 393 to 558 s each on 16 vCPUs (AMD EPYC)."]}